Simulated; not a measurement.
{"formula": "CaCu9Sn4", "space_group": "I4/mcm", "property": "Mössbauer parameters", "of": {"nucleus": "119Sn"}, "method": {"name": "r²SCAN", "program": "dft", "known_error": "In our tests its isomer shifts missed 27 measured ones by 0.12 mm/s on average, and its splittings were typically a quarter off, and too large for tin(II)."}, "notes": ["The parameters are for atoms at rest. Velocities are for the γ ray of 23.87 keV. The splitting has the sign of eQVzz, for the excited level's tabulated quadrupole moment Q of −132 mb (Stone, IAEA, INDC(NDS)-0833, 2021).", "The isomer shift is against CaSnO₃ or SnO₂, from the density at the nucleus by a straight line that is fitted to the measured shifts of 27 sites. How well it ranks similar crystals hasn't been tested.", "Spin–orbit coupling is left out, which can move the gradients at and beside Sn. In our tests it moved some heavy elements' by next to nothing, and Bi's in Bi₂Se₃ by over half.", "Where the asymmetry is near 1, the signs and Vzz's axis say little."], "values": {"sites": {"Sn": {"isomer_shift_mm_per_s": 1.61, "quadrupole_splitting_mm_per_s": -1.0, "Vzz_1e21_V_per_m2": 10.6, "asymmetry": 0.93, "Vzz_axis": "at 63° to its shortest bond (to Cu)"}}}, "structure": {"cell": {"a": 8.58, "c": 12.341}, "sites": [["Ca", "4a", 0, 0, 0.25], ["Cu", "4d", 0, 0.5, 0], ["Cu", "16k", 0.0549, 0.2023, 0], ["Cu", "16l", 0.1075, 0.6075, 0.3259], ["Sn", "16l", 0.186, 0.686, 0.1262]], "relaxed_in": "r²SCAN", "starting_structure": "a calculated one from the Materials Project"}, "ground_state": {"method": "r²SCAN", "program": "dft", "energy_above_hull_meV_per_atom": 0, "magnetic_order": "none"}, "notes_on_the_results": {"notes": ["By Löwdin's projections, Sn's valence shell holds 1.49 s and 3.37 p electrons, of which the p orbital along the axis of Vzz holds 0.98 electrons, and the two across it 1.19 each on average. These counts move charge from anions to cations, so they compare only between sites with like neighbours, and to about 0.03 electron. In our tests such counts followed large changes of a gradient, but not always those of about 10%. In a few test crystals an s electron was worth about +3.6 mm/s of shift, and a p electron −0.4."]}, "run_times": {"this_property": ["r²SCAN single point with electric field gradients, 2 runs (28 atoms): 16 s (5×5×5 k-mesh) and 25 s (6×6×6 k-mesh) on 16 vCPUs (AMD EPYC).", "r²SCAN single point (28 atoms, 200 k-points): 43 s on 16 vCPUs (AMD EPYC).", "Together these used 22 vCPU-minutes."]}}